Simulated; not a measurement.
{"formula": "SrVAsO6", "space_group": "P-31c", "property": "lattice thermal conductivity", "of": {"temperature_K": 300}, "method": {"name": "harmonic phonons by finite displacements in r²SCAN", "program": "Our DFT code for the forces and phonopy 4.13 for the interpolation, with our own scripts for the force constants and sums", "known_error": "In our tests of r²SCAN, 11 of 136 crystals with a measured structure had an imaginary mode, and in 7 crystals whose lowest mode was at 20i to 73i cm⁻¹, VASP's lay within 9 cm⁻¹ of it."}, "notes": ["The remaining notes are on the crystal's structure and ground state.", "The gap in r²SCAN is typically 20 to 30% too narrow, by our tests."], "caution": "Some of these results are doubtful; see the notes after them.", "structure": {"cell": {"a": 4.949, "c": 10.742}, "sites": [["Sr", "2b", 0, 0, 0], ["V", "2c", "1/3", "2/3", 0.25], ["As", "2d", "2/3", "1/3", 0.25], ["O", "12i", 0.0063, 0.3917, 0.653]], "relaxed_in": "r²SCAN", "starting_structure": "a calculated one from the Alexandria database"}, "values": {"conductivity_W_per_m_K": null}, "ground_state": {"method": "r²SCAN", "program": "our DFT code", "energy_above_hull_meV_per_atom": 58, "magnetic_order": "none"}, "notes_on_the_results": {"notes": ["No conductivity was calculated, since the Boltzmann equation needs every phonon to be real.", "There are imaginary modes at 2 of the 4 wavevectors that were calculated. The lowest calculated mode is 72i cm⁻¹ at Γ. It has 44% of its kinetic energy on As and 42% on V, and moves the atoms mostly along c. V moves furthest. So the crystal would distort at 0 K, unless zero-point motion prevents it. Heat can make such a structure stable, which harmonic phonons can't show."]}, "run_times": {"this_property": ["Our DFT code, r²SCAN single point (18 atoms, 192 k-points): 22 s on 4 vCPUs (AMD EPYC).", "Our DFT code, r²SCAN single point, 47 runs: from 13 s (18 atoms, 192 k-points) to 59 s (36 atoms, 96 k-points) on 16 vCPUs (AMD EPYC), summing to 26 min.", "Our DFT code, r²SCAN DFPT permittivity and Born charges with their ground state (18 atoms, 75 k-points, further k-points of its own for the field's response): 15 s on 16 vCPUs (AMD EPYC).", "phonopy, phonon spectrum and thermal properties from given force constants (18 atoms): 6 s on 4 vCPUs (AMD EPYC).", "phonopy, phonon density of states from given force constants (18 atoms): 3 s on 4 vCPUs (AMD EPYC).", "Together these used 7.0 vCPU-hours."]}}